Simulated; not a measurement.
{"formula": "Ca3CuIn3Ge2", "space_group": "P-62m", "property": "relaxed structure and formation energy", "method": {"name": "r²SCAN", "program": "dft", "known_error": "On alloys and other crystals with few anions or none in our tests, it missed measured formation enthalpies by 0.05 eV per atom and volumes by 1.5% on average. Its competing phases and elements may have used any of our builds. Put on one zero, their energies agreed within 0.13 meV per atom in nine of ten, but about one magnetic run in fifty ended in another state."}, "notes": ["A learned potential took the relaxation's first steps, and DFT finished it. No distortion of lower symmetry was looked for, except any that an order of spins or orbitals brings, so the crystal may be unstable against one.", "The hull is built from a list of measured and predicted phases of these elements, in the same method. Most of those were relaxed by a learned potential and then loosely by DFT, which in a few left the potential's cell as it was.", "In our tests the cohesive energies of 22 transition metals missed by 0.4 eV per atom on average, and a compound carries its elements' errors in proportion.", "The states at the Fermi level are averaged over about 0.1 eV.", "The formation energy is relative to fcc Ca, fcc Cu, tetragonal In and diamond Ge.", "Our list of phases has no other structure of this formula, so none was compared."], "structure": {"cell": {"a": 7.347, "c": 4.406}, "sites": [["Ca", "3f", 0.416, 0, 0], ["Cu", "1a", 0, 0, 0], ["In", "3g", 0.7578, 0, 0.5], ["Ge", "2d", "1/3", "2/3", 0.5]], "relaxed_in": "r²SCAN", "before_relaxation": {"source": "a calculated one from the Alexandria database", "space_group": "P-62m", "cell": {"a": 7.438, "c": 4.431}, "sites": [["Ca", "3f", 0.416, 0, 0], ["Cu", "1a", 0, 0, 0], ["In", "3g", 0.7572, 0, 0.5], ["Ge", "2d", "1/3", "2/3", 0.5]]}}, "values": {"formation_energy_eV_per_atom": -0.561, "energy_above_hull_meV_per_atom": 20, "cohesive_energy_eV_per_atom": 3.35, "band_gap_eV": 0.0, "states_at_fermi_level_per_eV_per_atom": 0.2, "unenhanced_sommerfeld_coefficient_mJ_per_K2_per_mol_of_atoms": 0.47, "density_g_per_cm3": 5.43, "volume_Å3_per_atom": 22.88, "magnetic_order": "none", "dimensions_of_bonding": 3, "is_polar": false, "nearest_neighbours_Å": {"Cu–In": 2.83, "In–Ge": 2.84, "Ca–Cu": 3.06}, "neighbours": {"Ca": "1 Cu at 3.06 Å, 4 Ge at 3.12 Å, 6 In (2 at 3.34 and 4 at 3.45 Å) and 4 Ca at 3.83 Å", "Cu": "6 In at 2.83 Å and 3 Ca at 3.06 Å", "In": "2 Cu at 2.83 Å, 2 Ge at 2.84 Å, 2 In at 3.08 Å and 6 Ca (2 at 3.34 and 4 at 3.45 Å)", "Ge": "3 In at 2.84 Å and 6 Ca at 3.12 Å"}, "lowest_mixture_of_other_formulas": [{"formula": "CaIn2", "space_group": "P6_3/mmc", "share_of_atoms": 0.5, "formation_energy_eV_per_atom": -0.594, "structure_is_from": "the Materials Project"}, {"formula": "Ca3CuGe3", "space_group": "C2/m", "share_of_atoms": 0.194, "formation_energy_eV_per_atom": -0.66, "structure_is_from": "Alexandria"}, {"formula": "Ca2CuGe3", "space_group": "Fmmm", "share_of_atoms": 0.167, "formation_energy_eV_per_atom": -0.593, "structure_is_from": "Alexandria"}, {"formula": "CaCu2Ge2", "space_group": "I4/mmm", "share_of_atoms": 0.139, "formation_energy_eV_per_atom": -0.414, "structure_is_from": "the Materials Project"}], "energy_above_that_mixture_meV_per_atom": 20}, "notes_on_the_results": {"notes": ["No moments survive from a start with parallel spins.", "Its electrons could fill whole bands, but these overlap the next by at least 1.36 eV."]}, "run_times": {"relaxation_and_ground_state": ["The learned potential PET-MAD, first guess at the structure, which DFT may not use (9 atoms): 12 s on 4 vCPUs (Intel Xeon).", "r²SCAN single point, 4 runs (9 atoms): from 12 s (200 k-points, light settings) to 26 s (539 k-points) on 4 vCPUs (AMD EPYC), summing to 72 s.", "r²SCAN relaxation (9 atoms, 225 k-points, 3 steps): 23 s on 4 vCPUs (AMD EPYC).", "r²SCAN relaxation (9 atoms, 539 k-points, 4 steps): 13 s on 16 vCPUs (AMD EPYC).", "r²SCAN single point with band energies (9 atoms, 243 k-points, bands at 116 k-points): 17 s on 16 vCPUs (AMD EPYC).", "Together these used 15 vCPU-minutes."]}}